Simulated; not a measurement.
{"series": "Ag adatoms on W(110), with a pseudomorphic cap beneath them", "what_changes": "the cap", "about": "These values are gathered from the members' own records, and the series may have further members that aren't given here. A pair of members is compared in the methods that have both. The methods disagree on it if two put it in opposite orders, each by more than any stated margin, and it's otherwise too close to tell if one is within that margin. Signs are counted likewise. A percentage is null where the mean size is within the margin. Agreement between methods doesn't show that they're right.", "quantities": [{"quantity": "barrier for hopping, in the easiest direction, in eV", "methods_and_checks": [{"for": ["none"], "about": "Plane-wave PAW in the DFT code. Sites and paths were searched on a learned potential that was corrected to each member's first method, and were converged in every semilocal one, while any hybrid's values are single points. A barrier for hopping is the highest saddle on the lowest route that was found from the adatom's lowest site to a copy of it, less that site's energy. On flat faces, mostly of metals, r²SCAN+rVV10's barriers have a median error of 26% against 87 measurements, which misses our mark of 20%."}, {"for": ["1 Ag layer", "2 Ag layers"], "about": "Plane-wave PAW in the DFT code. Sites and paths were searched on a learned potential that was corrected to each member's first method, and were converged in every semilocal one, while any hybrid's values are single points. A barrier for hopping is the highest saddle on the lowest route that was found from the adatom's lowest site to a copy of it, less that site's energy. On flat faces, mostly of metals, r²SCAN+rVV10's barriers have a median error of 26% against 87 measurements, which misses our mark of 20%. No strained, capped, alloyed or partly covered metal was among them."}], "members": [{"member": "none", "r²SCAN+rVV10": 0.214, "PBEsol": 0.22, "RPBE": 0.159}, {"member": "1 Ag layer", "note": "Its own record lists a doubt.", "r²SCAN+rVV10": 0.235, "PBEsol": 0.25, "RPBE": 0.163}, {"member": "2 Ag layers", "note": "Its own record lists a doubt.", "r²SCAN+rVV10": 0.251, "PBEsol": 0.278}], "agreement": {"margin": 0.02, "all methods": {"on_each_member's_sign": {"agree": 3, "disagree": 0}, "on_each_pair's_order": {"agree": 1, "disagree": 0, "too_close_to_tell": 2}}, "PBEsol against r²SCAN+rVV10": {"on_each_member's_sign": {"agree": 3, "disagree": 0}, "on_each_pair's_order": {"agree": 2, "disagree": 0, "too_close_to_tell": 1}, "mean_difference": 0.016, "mean_absolute_difference_as_percent_of_the_mean_size": 6.9, "mean_absolute_difference_in_changes_between_members_as_percent_of_their_mean_size": 56.8}, "RPBE against r²SCAN+rVV10": {"on_each_member's_sign": {"agree": 2, "disagree": 0}, "on_each_pair's_order": {"agree": 0, "disagree": 0, "too_close_to_tell": 1}, "mean_difference": -0.0635, "mean_absolute_difference_as_percent_of_the_mean_size": 28.3, "mean_absolute_difference_in_changes_between_members_as_percent_of_their_mean_size": 81.0}}}, {"quantity": "adsorption energy, in eV", "methods_and_checks": ["Plane-wave PAW in the DFT code. Sites and paths were searched on a learned potential that was corrected to each member's first method, and were converged in every semilocal one, while any hybrid's values are single points. An adsorption energy is from the clean slab and the free atom, and is negative where the atom binds. Against 26 measured adsorption energies of metal atoms, nearly all on metals, r²SCAN+rVV10's median error is 26% (0.53 eV; always guessing the measured median gives 15%), and it binds too strongly in 21. That misses our mark of 10%."], "members": [{"member": "none", "r²SCAN+rVV10": -3.171, "PBEsol": -3.121, "RPBE": -2.321}, {"member": "1 Ag layer", "note": "Its own record lists a doubt.", "r²SCAN+rVV10": -2.722, "PBEsol": -2.598, "RPBE": -1.771}, {"member": "2 Ag layers", "note": "Its own record lists a doubt.", "r²SCAN+rVV10": -2.542, "PBEsol": -2.461, "RPBE": -1.673}], "agreement": {"margin": 0.02, "all methods": {"on_each_member's_sign": {"agree": 3, "disagree": 0}, "on_each_pair's_order": {"agree": 3, "disagree": 0}}, "PBEsol against r²SCAN+rVV10": {"on_each_member's_sign": {"agree": 3, "disagree": 0}, "on_each_pair's_order": {"agree": 3, "disagree": 0}, "mean_difference": 0.085, "mean_absolute_difference_as_percent_of_the_mean_size": 3.0, "mean_absolute_difference_in_changes_between_members_as_percent_of_their_mean_size": 11.8}, "RPBE against r²SCAN+rVV10": {"on_each_member's_sign": {"agree": 3, "disagree": 0}, "on_each_pair's_order": {"agree": 3, "disagree": 0}, "mean_difference": 0.89, "mean_absolute_difference_as_percent_of_the_mean_size": 31.7, "mean_absolute_difference_in_changes_between_members_as_percent_of_their_mean_size": 16.1}}}]}